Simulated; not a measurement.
{"formula": "Ag3CrO6", "space_group": "Cmc2_1", "property": "electric field gradients and quadrupole couplings", "method": {"name": "r²SCAN", "program": "dft", "known_error": "In our tests on 74 crystals, none a known magnet or with a U, 83 quadrupole couplings lay typically 10% from the measured ones, but small ones can be far off, and in four salts with nearly degenerate d orbitals Fe's Mössbauer splittings were mostly 1.6 to 3 times too large."}, "notes": ["The gradients are for atoms at rest. Vzz is the tensor's principal value of largest size. A coupling is the size of eQVzz/h, for the isotope's tabulated quadrupole moment Q (Stone, IAEA, INDC(NDS)-0833, 2021). A site's number counts its element's sites in the structure's order.", "The gradients are those of the magnetic state, whose order, uneven filling of the orbitals or slight distortion can give a site a gradient or an asymmetry that the structure's symmetry forbids. Where it makes a site's atoms differ, the largest is given. An NQR line leaves out the hyperfine field of that order, which would split it.", "The remaining notes are on the crystal's structure and ground state.", "Without a U, r²SCAN can turn an insulating oxide or halide with moments into a metal.", "r²SCAN can give a metal moments that are too large, or that the real one lacks, and can choose the wrong order."], "caution": "Some of these results are doubtful; see the notes after them.", "structure": {"cell": {"a": 8.922, "b": 10.504, "c": 5.876}, "sites": [["Ag", "4a", 0, 0.0161, 0], ["Ag", "8b", 0.1913, 0.3707, 0.1017], ["Cr", "4a", 0, 0.3328, 0.639], ["O", "4a", 0, 0.2785, 0.9087], ["O", "4a", 0, 0.491, 0.6435], ["O", "8b", 0.1504, 0.2821, 0.5054], ["O", "8b", 0.1522, 0.0033, 0.2503]], "relaxed_in": "r²SCAN", "starting_structure": "a calculated one from the Alexandria database"}, "values": {"sites": {"Ag1": {"Vzz_1e21_V_per_m2": -4.48, "asymmetry": 0.64}, "Ag2": {"Vzz_1e21_V_per_m2": 1.95, "asymmetry": 0.53}, "Cr": {"Vzz_1e21_V_per_m2": 0.52, "asymmetry": 0.89, "isotope": "53Cr", "quadrupole_coupling_size_MHz": 1.88, "highest_NQR_line_MHz": 1.05}, "O1": {"Vzz_1e21_V_per_m2": -3.03, "asymmetry": 0.0, "Vzz_axis": "at 75° to its shortest bond (to Cr)", "isotope": "17O", "quadrupole_coupling_size_MHz": 1.88, "highest_NQR_line_MHz": 0.563}, "O2": {"Vzz_1e21_V_per_m2": -4.73, "asymmetry": 0.39, "Vzz_axis": "along c", "isotope": "17O", "quadrupole_coupling_size_MHz": 2.93, "highest_NQR_line_MHz": 0.855}, "O3": {"Vzz_1e21_V_per_m2": -4.56, "asymmetry": 0.76, "Vzz_axis": "at 87° to its shortest bond (to Cr)", "isotope": "17O", "quadrupole_coupling_size_MHz": 2.82, "highest_NQR_line_MHz": 0.777}, "O4": {"Vzz_1e21_V_per_m2": -9.56, "asymmetry": 0.15, "Vzz_axis": "at 78° to its shortest bond (to Ag)", "isotope": "17O", "quadrupole_coupling_size_MHz": 5.92, "highest_NQR_line_MHz": 1.77}}}, "ground_state": {"method": "r²SCAN", "program": "dft", "energy_above_hull_meV_per_atom": 74, "magnetic_order": "ferromagnetic"}, "notes_on_the_results": {"notes": ["By Löwdin's projections, O2's p orbital along the axis of Vzz holds 1.67 electrons, and the two across it 1.57 each on average; O3's p orbital along the axis of Vzz holds 1.66 electrons, and the two across it 1.55 each on average; O4's p orbital along the axis of Vzz holds 1.80 electrons, and the two across it 1.57 each on average. These counts move charge from anions to cations, so they compare only between sites with like neighbours, and to about 0.03 electron. In our tests such counts followed large changes of a gradient, but not always those of about 10%.", "At Ag1, Ag2 and Cr, a coarser mesh of k-points may change the gradient by up to a quarter, or by 0.04 × 10²¹ V/m² where it is small.", "Where the asymmetry is near 1, Vzz's sign and axis say little.", "The remaining notes are on the crystal's structure and ground state.", "The crystal's relaxation moved far from the starting structure."]}, "run_times": {"this_property": ["r²SCAN single point with electric field gradients, 2 runs (20 atoms, spin-polarised): 68 s (336 k-points) and 2.3 min (686 k-points) on 16 vCPUs (AMD EPYC).", "r²SCAN single point (20 atoms, 336 k-points, spin-polarised): 1.7 min on 16 vCPUs (AMD EPYC).", "Together these used 82 vCPU-minutes."]}}